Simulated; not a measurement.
{"formula": "In8SnBi6", "space_group": "R-3", "property": "Bader charges", "method": {"name": "r²SCAN+rVV10, with Bader's analysis of the density", "program": "our DFT code", "known_error": "In our tests on over 100 crystals, our DFT code's and VASP's mean charges of an element differed by 0.01 e in the median, and by about 0.3 e at most, in perchlorates, where our DFT code's match a calculation with all the electrons."}, "notes": ["Sites are numbered by element in the order of the structure's list, and are given only where an element's atoms differ by 0.05 e or more.", "A Bader charge is not an oxidation state: in a salt it's usually smaller, and in an alloy it also counts how the atoms share the space.", "Our own script averages the atoms' charges, and gives any maximum of the density on a bond between two like atoms of a non-metal or metalloid to those atoms.", "Electrons between the atoms, as in an electride, count as an atom's unless the density has a maximum there.", "The values leave out spin–orbit coupling."], "structure": {"cell": {"a": 8.039, "c": 25.135}, "sites": [["In", "6c", 0, 0, 0.3338], ["In", "18f", 0.0006, 0.3343, 0.2017], ["Sn", "3a", 0, 0, 0], ["Bi", "18f", -0.0013, 0.3307, 0.0687]], "relaxed_in": "r²SCAN+rVV10", "starting_structure": "a calculated one from the Alexandria database"}, "values": {"mean_charges_e": {"In": 0.21, "Sn": 0.16, "Bi": -0.31}, "charges_of_unlike_sites_e": {"In1": 0.27, "In2": 0.19}, "mean_basin_volumes_Å3": {"In": 28.5, "Sn": 29.3, "Bi": 35.3}}, "ground_state": {"method": "r²SCAN+rVV10", "program": "our DFT code", "energy_above_hull_meV_per_atom": 78, "magnetic_order": "none"}, "run_times": {"this_property": ["Our DFT code, r²SCAN+rVV10 single point with Bader charges (15 atoms, 200 k-points): 36 s on 16 vCPUs (Intel Xeon)."]}}